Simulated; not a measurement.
{"formula": "Ag3P11", "space_group": "Cm", "property": "point defect", "of": {"defect": "C on P's site", "site": ["P", "4b", 0.3333, 0.2775, 0.2676]}, "method": {"name": "HSE06 supercell at one k-point, with the atoms held where r²SCAN left them after a search in PBEsol, and corrected for its size", "program": "VASP 6.6.1, with our DFT code for the band gap and the permittivities, and pydefect 0.10.1 for the correction"}, "notes": ["Only the nearest neighbours are listed, so longer bonds may be left out.", "A shallow level's depth isn't the hybrid's own, since the model takes its mass and permittivity from the study in r²SCAN."], "values": {"host_band_gap_eV": 1.45, "stable_charges": [0, -1], "transition_levels": [{"charges": "0/-1", "above_valence_band_eV": 0.04, "below_conduction_band_eV": 1.4, "kind": "shallow acceptor"}]}, "structure": {"cell": {"a": 13.049, "b": 7.587, "c": 6.637, "beta": 118.92}, "sites": [["Ag", "2a", 0, 0, 0], ["Ag", "2a", 0.2921, 0, 0.0269], ["Ag", "2a", 0.589, 0, 0.7982], ["P", "2a", 0.0832, 0, 0.7245], ["P", "2a", 0.4917, 0, 0.0485], ["P", "2a", 0.8104, 0, 0.0399], ["P", "4b", 0.0209, 0.2443, 0.5272], ["P", "4b", 0.0802, 0.2713, 0.2622], ["P", "4b", 0.2627, 0.3507, 0.498], ["P", "4b", 0.3333, 0.2775, 0.2676]], "relaxed_in": "r²SCAN", "starting_structure": "a measured one from the Crystallography Open Database"}, "ground_state": {"method": "r²SCAN", "program": "our DFT code", "energy_above_hull_meV_per_atom": 0, "magnetic_order": "none"}, "notes_on_the_results": {"notes": ["Charges from +1 to −1 were calculated, in a supercell of 56 atoms whose images lie 10.1 Å apart. There, at one mean-value k-point, away from Γ, VASP relaxed ten defect structures with PBEsol, and then, with r²SCAN, the best at each charge that the defect held. A relaxation stops, often at its first step in the second functional, once it is predicted to gain under 4 meV more in the first or 8 meV in the second, and that gain is counted. One that runs out of steps may have up to 50 meV left. The size correction (after Kumagai and Oba) uses a static permittivity of 10.5 to 11.4 by axis. Of three sites it is on the one that is lowest at a charge of −1, by 0.63 and 0.68 eV in PBEsol. Its other charges were started only there, and on another site its levels may differ. Of the seven sites that P has, only three were calculated.", "VASP then ran HSE06 on two of the defect's structures and on the perfect cell, with the atoms held. Those are the states that were stable in r²SCAN or might become so, and the hybrid hasn't tested any other charge. The valence-band top is the perfect cell's highest level, moved by r²SCAN's step from its k-point to the true top, and the gap of 1.4 eV is HSE06's by our DFT code.", "As the Fermi level rises through the gap, the defect's charge goes from 0 to −1. (0/−1) is shallow: no deeper state of its hole was found, and a hydrogen-like model with a calculated band mass of 0.38 free-electron masses binds it by roughly 0.042 eV. No positive state was found to be stable in the gap.", "Counting from the valence-band top, the study from r²SCAN's energies, in the same gap, has (0/−1) shallow, about 0.042 eV from the valence-band top by a hydrogen-like model.", "At a charge of −1, it has 3 P at 1.81 to 1.84 Å and 1 Ag at 2.38 Å, where P had 3 P at 2.19 to 2.22 Å and 1 Ag at 2.54 Å.", "The remaining notes are on the crystal's structure and ground state.", "At its size, the gap in r²SCAN is typically 20 to 40% too narrow, by our tests, and can be under half the real one."], "on_the_method": {"known_error": "Only two deep acceptors' levels were checked, which were 0.06 and 0.13 eV deeper than measured."}}, "run_times": {"this_property": ["Our DFT code, r²SCAN single point (14 atoms, 30 k-points): 5 s on 4 vCPUs (AMD EPYC).", "Our DFT code, HSE06 single point with band energies (14 atoms, 48 k-points, bands at 2 k-points): 5.2 min on 16 vCPUs (Intel Xeon).", "Our DFT code, r²SCAN single point with band energies (14 atoms, 75 k-points, bands at 4 k-points): 10 s on 4 vCPUs (AMD EPYC).", "Our DFT code, r²SCAN DFPT Γ-point phonons, permittivity and Born charges with their ground state (14 atoms, 75 k-points, further k-points of its own for the field's response): 99 s on 16 vCPUs (AMD EPYC).", "pydefect, finite-size charge corrections, 11 runs: 2 to 3 s each on 4 vCPUs (AMD EPYC), summing to 28 s.", "Its runs, timed or not, include those on the perfect crystal, and the semilocal search for the defect's structures."]}}